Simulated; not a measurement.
{"formula": "Pb6Se5", "space_group": "C2/m", "property": "optical response and colour of a metal", "method": {"name": "r²SCAN+rVV10", "program": "dft", "known_error": "In our tests on 21 metals, its reflectance near 633 nm missed the measured one by 4 percentage points in the median, but by 19 to 28 in copper, TiN and AuAl₂, and in an earlier test by 38 in VN."}, "notes": ["The spectrum is that of independent particles, without local fields or spin–orbit coupling. The free electrons' damping isn't calculated, but taken as 0.1 eV. The transitions between bands are smeared by 0.1 eV, and their lifetimes, which would smooth peaks and dips, are left out.", "A reflectance is a flat surface's at normal incidence, and the colour is that of its mirror reflection in daylight. They and ε are means over polarisations. The film is free-standing and has that mean ε, and the sunlight is AM1.5G. The sphere is far smaller than the wavelength, and a value for a range is a mean over photon energy."], "values": {"unscreened_plasma_energy_of_free_electrons_eV": null, "polarisation_of_plasmon_and_onset": "none, as they are those of the mean ε", "lowest_plasmon_eV": null, "interband_onset_eV": null, "reflectance_percent": {"450 nm": 55, "550 nm": 48, "633 nm": 45, "650 nm": 44}, "permittivity_at_633_nm": {"ε1": 17, "ε2": 15}, "interband_ε2": {"0.5 eV": 28, "0.75 eV": 29, "1 eV": 26, "1.25 eV": 17, "1.5 eV": 12, "2 eV": 15, "3 eV": 25, "5 eV": 4.7}, "colour_CIELAB": {"L*": 75, "a*": 0, "b*": -6, "C*": 6}, "sunlight_absorbed_by_an_opaque_piece_percent": 52, "daylight_through_a_10_nm_film_percent": 22, "width_of_hyperbolic_range_eV": 0.0, "absorption_of_a_small_sphere_in_water_um2_per_um3": {"400 to 700 nm": 7.9, "700 to 1350 nm": 5.1}, "mean_interband_ε2_from_800_to_2500_nm": 23}, "structure": {"cell": {"a": 7.348, "b": 12.75, "c": 7.431, "beta": 109.3}, "sites": [["Pb", "4i", 0.2624, 0, 0.7514], ["Pb", "8j", 0.2341, 0.3424, 0.736], ["Se", "2a", 0, 0, 0], ["Se", "4g", 0, 0.3239, 0], ["Se", "4h", 0, 0.1653, 0.5]], "relaxed_in": "r²SCAN+rVV10", "starting_structure": "a calculated one from the Alexandria database"}, "ground_state": {"method": "r²SCAN+rVV10", "program": "dft", "energy_above_hull_meV_per_atom": 110, "magnetic_order": "none"}, "notes_on_the_results": {"notes": ["In this method it is a semimetal, whose few free carriers depend on how the Fermi level is smeared. Their plasma energy comes out about 1.2 eV (1.3 at 6° from a, 1.2 nearly perpendicular to the ab plane and 1.1 along b), which is too rough to count as a value, and the plasmon gets none either.", "Up to 8 eV, the mean ε₂ of the transitions between bands has local peaks of 31 at 0.8 eV and 26 at 2.8 eV. It is already over 1 at 0.3 eV, the lowest energy that is looked at, so no onset is given.", "At 633 nm, depending on the polarisation, the reflectance runs from 43 to 48%, a contrast of 5 points.", "Between 0.5 and 5 eV, a small sphere of it in water absorbs with its most prominent peak at 1.44 eV, where its cross-section for each volume is 6.5 μm² per μm³ and ε is 6.5 + 8.7i for the polarisation that absorbs most. By 5 eV that cross-section has risen further, to 104. The sphere's plasmon needs ε₁ near −3.5 and a small ε₂.", "From 7.49 eV to 8 eV, the highest that is looked at, ε₁ is negative for one polarisation and positive for another, and that is the widest of several such stretches. But to count as hyperbolic it has to be larger in size than ε₂ in both, and no such range is 0.05 eV wide. Within that stretch it comes nearest at 7.64 eV, where ε is −0.59 + 3.1i at 8° from c and 0.17 + 2.7i along b.", "The remaining notes are on the crystal's structure and ground state.", "Spin–orbit coupling takes the ground state's density of states at the Fermi level from 0.08 to 0.15 per eV per atom."]}, "run_times": {"this_property": ["r²SCAN+rVV10 single point with independent-particle optics (11 atoms, 192 k-points, 89 empty bands): 19 min on 16 vCPUs (AMD EPYC)."]}}